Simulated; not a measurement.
{"reaction": "[Ba(H₂O)₉]²⁺ + C₂H₄NO₂⁻ ⇌ [Ba(C₂H₄NO₂)(H₂O)₈]⁺ + H₂O", "what": "Binding of C₂H₄NO₂⁻, to give Ba(II) with 1 × glycinate, at a net charge of +1", "ligand": {"name": "glycinate", "as_a_neutral_molecule": "C₂H₅NO₂", "SMILES_without_its_movable_protons,_and_with_its_donors_numbered": "[NH2:1]CC([O-:2])=[O:3]"}, "about": "An equilibrium in water at 25 °C and infinite dilution, of the sort that decides what wet etches, cleans and polishes dissolve and keep in solution. A complex here has one central atom, and is given in its lowest form found, with whatever number of bound waters that has. Ions and ligands are crossed to fill series, so many of these species would really precipitate, polymerise or react further, or form too slowly to be seen, and none of that is considered.", "series": ["Binding of C₂H₄NO₂⁻, to give M(II) with 1 × glycinate, at a net charge of +1", "Binding of L, with a charge of −1, to give Ba(II) with 1 × L, at a net charge of +1", "Binding of C₂H₄NO₂⁻, to give Ba(II) with n × glycinate, at a net charge of +2 − n"], "method": {"solvent": "There are two models of the water, both inside a continuum. The fuller one gives each solute 12 explicit outer waters, beyond any that are bound to its centre. The other has no outer waters. The continuum has no hydrogen bonds, and hydrates small or highly charged ions too weakly, so without outer waters a reaction that neutralises charge is often too favourable by many powers of ten.", "structures": "The learned potential OrbMol-v2, with a cheap continuum and corrections from DFT, searched the number of bound waters, the donors, the protons' places, the shape and the conformation. The lowest forms were then relaxed in B3LYP-D4 by PySCF, in C-PCM water with SMD's radii, with def2-SVP on H to F, def2-TZVP on heavier atoms (less the main groups' f functions), and diffuse functions on N, chalcogens and halogens. They were ranked by their free energy in ωB97M-V, the main method, less 8 kJ/mol for each bound water, which is our estimate of its gain from outer waters. The lowest was given outer waters, as were any close second and any likely form with one or two more bound waters, which may last only among outer ones. The lowest of those was then taken, by that method and the potential's vibrations, or by DFT's own where those were in doubt. It's used in every method. The model with no outer waters uses the form from which that cluster was begun, which needn't be its own lowest. Except under its clusters, a species is described below as it is with no outer waters.", "outer_waters": "The learned potential searched about 250 arrangements of the outer waters on that form, and B3LYP-D4 relaxed the whole of the likeliest cluster in which the solute keeps its protons and ligands. Its vibrations are from one-sided differences of DFT's forces, less the potential's estimate of their anharmonic error. A solute X has the chemical potential of X(H₂O)₁₂, less that of (H₂O)₁₂ at a twelfth of the liquid's concentration. One minimum so stands for the liquid's many arrangements. Bound waters may come off as it relaxes, which leaves more than 12 outer ones, and those further ones are subtracted at water's own chemical potential. The solute's conformation isn't searched again among the waters, so it may keep an inner hydrogen bond that they would really open. A free ligand, or an ion with only water's ligands, usually has the mean of two or three independent searches. Any CCSD(T) value with outer waters is ωB97M-V's, plus what CCSD(T) changes in the reaction without them, in which each proton is for this counted as H₃O⁺ less H₂O. There is none if a species has another form among the waters.", "free_energies": "All methods share the terms for nuclear motion: a rigid rotor with B3LYP-D4's unscaled harmonic vibrations, from differences of its forces, with Grimme's free-rotor entropy for modes under about 100 cm⁻¹. Small imaginary wavenumbers, which waters' nearly free turns often give, count as real. The terms include the spin's multiplicity and the symmetry number, which for a complex and its clusters is that of its donors on the nearest ideal polyhedron, halved if it's chiral and its ligand isn't. A linear complex has the whole molecule's, if that is larger. Other forms, conformers and orbital degeneracy aren't counted. Solutes are at 1 mol/L, and water is the pure liquid.", "energies": "Final energies are single points by PySCF, in the def2-TZVPD basis with density fitting, in SMD's continuum of water at 25 °C, with SMD18's radii for Br and I and at least 2 Å for each metal. Elements past Kr have def2's scalar-relativistic core potentials, and there is no other relativity, no spin–orbit coupling and no counterpoise correction. The second continuum is C-PCM, with 1.2 times the van der Waals radii (1.32 Å for H, and at least 2.4 Å for metals) and no surface tensions. The values in a vacuum are on the same structures. There most ions with two or more negative charges don't bind their last electrons, which only the basis holds in. Ba's radius in SMD is set to 2.68 Å, from Mantina and colleagues (doi:10.1021/jp8111556), in place of PySCF's default of 2.49 Å.", "water": "With outer waters, a water molecule's chemical potential is the step from (H₂O)₁₂ to (H₂O)₁₃, by the means of about 16 searches of each. Without them, it's that of one molecule in the continuum, at 55.34 mol/L.", "properties": "Charges, spins and Wiberg's bond orders are of ωB97M-V's orbitals in SMD, in intrinsic atomic orbitals that are built on the free atoms' Hartree–Fock orbitals. The frontier levels are that calculation's too, where the lowest empty one is often a diffuse state, and the dipole is about the centre of mass.", "tests": "Of 464 species that were searched again with twice the starts, 13 came out over 14 kJ/mol lower with outer waters, which is 2.5 powers of ten in a constant, and 13 as much higher. The largest fall was 25 kJ/mol. Of 925 searches of outer waters on ions that had several, 1 ended over 25 kJ/mol above their middle one, or the lower of two. Such a stray is left out, but wouldn't be noticed in a complex with a ligand, which nearly always has only one. In 189 reactions with no outer waters, ωB97M-V/def2-QZVPPD was 2.9 kJ/mol from the main method on average (4.2% of their free energies' mean size). In 189 reactions with no outer waters, ωB97M-V by Psi4 was 0.9 kJ/mol from the main method on average (1.3% of their free energies' mean size).", "runs": "The runs below include those on rival forms, whose warnings needn't apply to the forms that are used."}, "results": [{"model": "with 12 outer waters", "equation": "[Ba(H₂O)₉]²⁺ + C₂H₄NO₂⁻ ⇌ [Ba(C₂H₄NO₂)(H₂O)₈]⁺ + H₂O", "known_error": "Against 553 binding constants that were measured, or follow from measured constants, ωB97M-V's values with 12 outer waters were 2.5 powers of ten off on average (50% of their mean size), with a mean error of +1.8. The other methods' average misses were: PBE0-D3(BJ) 3.3, r²SCAN-D4 2.9, CCSD(T) 2.5 (on 131). Between like-charged cases that differ only in the ion or the ligand, the 2741 changes were off by 67% of their measured mean size, and 92% of the 1754 of a power of ten or more had the right sign. Within one oxidation state, the 2708 changes were off by 67% of their measured mean size, and 92% of the 1736 of a power of ten or more had the right sign. The check of ωB97M-V, whose marks were 2 powers of ten, 50% and 85%, was missed. For the 172 with a ligand that we class, like this one, as binding by two donors, the mean error was +2.3, with a standard deviation of 1.8. For the 137 with this case's charges, the mean error was +1.3, with a standard deviation of 2.0. For the 10 with this ion, the mean error was +0.8, with a standard deviation of 3.5. For the 20 with this ligand, the mean error was +0.5, with a standard deviation of 1.9.", "scatter": "Independent searches of one solute's outer waters scatter by about 6 kJ/mol, which here is a standard deviation of about 1.4 in the value.", "log₁₀ K of binding": {"ωB97M-V": 1.7, "PBE0-D3(BJ)": 3.1, "r²SCAN-D4": 2.4}, "agreement": "The 3 methods agree in sign, and span 1.4, or 82% of ωB97M-V's value. They share the structures and the model of the water, whose errors aren't in that spread."}, {"model": "with no outer waters", "equation": "[Ba(H₂O)₉]²⁺ + C₂H₄NO₂⁻ ⇌ [Ba(C₂H₄NO₂)(H₂O)₈]⁺ + H₂O", "known_error": "Against 553 binding constants that were measured, or follow from measured constants, ωB97M-V's values with no outer waters were 9.3 powers of ten off on average (185% of their mean size), with a mean error of +9.3. The other methods' average misses were: PBE0-D3(BJ) 10.0, r²SCAN-D4 10.1, LC-ωPBE-D3(BJ) 10.4, CCSD(T) 9.1 (on 188). Between like-charged cases that differ only in the ion or the ligand, the 2741 changes were off by 121% of their measured mean size, and 93% of the 1754 of a power of ten or more had the right sign. Within one oxidation state, the 2708 changes were off by 120% of their measured mean size, and 93% of the 1736 of a power of ten or more had the right sign. The check of ωB97M-V, whose marks were 2 powers of ten, 50% and 85%, was missed. For the 172 with a ligand that we class, like this one, as binding by two donors, the mean error was +9.8, with a standard deviation of 4.6. For the 137 with this case's charges, the mean error was +7.7, with a standard deviation of 4.2. For the 10 with this ion, the mean error was +4.3, with a standard deviation of 5.2. For the 20 with this ligand, the mean error was +7.0, with a standard deviation of 3.0.", "log₁₀ K of binding": {"ωB97M-V": 2.9, "PBE0-D3(BJ)": 3.9, "r²SCAN-D4": 4.4, "LC-ωPBE-D3(BJ)": 2.7}, "agreement": "The 4 methods agree in sign, and span 1.7, or 59% of ωB97M-V's value. They share the structures and the model of the water, whose errors aren't in that spread.", "in_another_continuum": {"ωB97M-V in C-PCM": 6.2}}], "free_energy's_parts_kJ_per_mol": {"ωB97M-V energy in a vacuum": -774.9, "ωB97M-V SMD solvation": 709.1, "B3LYP-D4 nuclear motion, with spin and symmetry": 49.3, "total with no outer waters": -16.5, "ωB97M-V change to the model with outer waters": 6.8, "total with 12 outer waters": -9.6}, "species": [{"species": "[Ba(H₂O)₉]²⁺", "spin": "singlet", "coordination_number": 9, "shape": "tricapped trigonal prismatic", "bonds_to_the_centre": [{"donor": "H₂O", "B3LYP-D4_lengths_Å": [2.837, 2.84, 2.84, 2.843, 2.843, 2.843, 2.853, 2.855, 2.857], "ωB97M-V_bond_orders": [0.04, 0.04, 0.04, 0.04, 0.04, 0.04, 0.04, 0.04, 0.04]}], "ωB97M-V_charges_e": {"Ba": 1.83, "H₂O, on average": 0.02}, "most_positive_proton": {"on": "O", "ωB97M-V_charge_e": 0.421, "B3LYP-D4_bond_length_Å": 0.969}, "ωB97M-V_levels_eV": {"highest filled": -11.929, "lowest empty": 0.195}, "ωB97M-V_dipole_D": 3.7, "ωB97M-V_SMD_solvation_energy_kJ_per_mol": -777.5, "B3LYP-D4_zero_point_energy_kJ_per_mol": 541.3, "B3LYP-D4_symmetric_stretch_of_the_bonds_to_the_centre_cm⁻¹": 205, "symmetry_number": 6, "searched": {"relaxations by the learned potential": 132, "constitutions ranked by DFT": 6, "forms that DFT began to relax": 6}, "other_forms": [{"form": "[Ba(H₂O)₈]²⁺", "spin": "singlet", "shape": "square antiprismatic", "donors": {"H₂O": 8}, "free_energy_above_it_with_no_outer_waters_kJ_per_mol": {"ωB97M-V": -0.6, "PBE0-D3(BJ)": -3.5, "r²SCAN-D4": 1.4, "LC-ωPBE-D3(BJ)": -4.7}}, {"form": "[Ba(H₂O)₇]²⁺", "spin": "singlet", "shape": "capped trigonal prismatic", "donors": {"H₂O": 7}, "free_energy_above_it_with_no_outer_waters_kJ_per_mol": {"ωB97M-V": 2.5, "PBE0-D3(BJ)": -2.9, "r²SCAN-D4": 5.3, "LC-ωPBE-D3(BJ)": -4.9}}], "forms_compared_with_outer_waters": {"about": "Each is from its own search, and as DFT left it. Their free energies are by ωB97M-V and the learned potential's vibrations, and are unsure by about 10 kJ/mol. ", "forms": [{"form": "[Ba(H₂O)₉]²⁺", "spin": "singlet", "shape": "capped square antiprismatic", "donors": {"H₂O": 9}, "free_energy_kJ_per_mol": 0}, {"form": "[Ba(H₂O)₈]²⁺", "spin": "singlet", "shape": "square antiprismatic", "donors": {"H₂O": 8}, "free_energy_kJ_per_mol": 4}]}, "its_clusters_with_outer_waters": [{"hydrogen_bonds_given_to_the_outer_waters": 17, "hydrogen_bonds_taken_from_them": 6, "ωB97M-V_charge_on_them_e": 0.55, "B3LYP-D4_bonds_to_the_centre_Å": {"H₂O": [2.805, 2.842, 2.847, 2.872, 2.889, 2.909, 2.936, 2.967, 2.967]}, "ωB97M-V_chemical_potential_less_that_with_no_outer_waters_kJ_per_mol": 20.3}, {"hydrogen_bonds_given_to_the_outer_waters": 15, "hydrogen_bonds_taken_from_them": 7, "ωB97M-V_charge_on_them_e": 0.37, "B3LYP-D4_bonds_to_the_centre_Å": {"H₂O": [2.824, 2.869, 2.894, 2.898, 2.91, 2.918, 2.924, 2.926, 2.927]}, "ωB97M-V_chemical_potential_less_that_with_no_outer_waters_kJ_per_mol": 21.2}]}, {"species": "C₂H₄NO₂⁻", "spin": "singlet", "most_positive_proton": {"on": "N", "ωB97M-V_charge_e": 0.298, "B3LYP-D4_bond_length_Å": 1.021}, "ωB97M-V_most_negative_donor's_charge_e": -0.8, "ωB97M-V_levels_eV": {"highest filled": -9.152, "lowest empty": 1.204}, "ωB97M-V_dipole_D": 8.14, "ωB97M-V_SMD_solvation_energy_kJ_per_mol": -314.9, "B3LYP-D4_zero_point_energy_kJ_per_mol": 174.2, "symmetry_number": 1, "searched": {"relaxations by the learned potential": 132, "constitutions ranked by DFT": 1, "forms that DFT began to relax": 1}, "its_clusters_with_outer_waters": [{"hydrogen_bonds_given_to_the_outer_waters": 0, "hydrogen_bonds_taken_from_them": 6, "ωB97M-V_charge_on_them_e": -0.44, "ωB97M-V_chemical_potential_less_that_with_no_outer_waters_kJ_per_mol": -21.5}, {"hydrogen_bonds_given_to_the_outer_waters": 0, "hydrogen_bonds_taken_from_them": 6, "ωB97M-V_charge_on_them_e": -0.46, "ωB97M-V_chemical_potential_less_that_with_no_outer_waters_kJ_per_mol": -17.7}, {"hydrogen_bonds_given_to_the_outer_waters": 0, "hydrogen_bonds_taken_from_them": 5, "ωB97M-V_charge_on_them_e": -0.42, "ωB97M-V_chemical_potential_less_that_with_no_outer_waters_kJ_per_mol": -10.9}]}, {"species": "[Ba(C₂H₄NO₂)(H₂O)₈]⁺", "spin": "singlet", "coordination_number": 9, "shape": "capped square antiprismatic", "bonds_to_the_centre": [{"donor": "carboxyl O of C₂H₄NO₂", "B3LYP-D4_lengths_Å": [2.796], "ωB97M-V_bond_orders": [0.05]}, {"donor": "H₂O", "B3LYP-D4_lengths_Å": [2.819, 2.823, 2.83, 2.837, 2.881, 2.904, 2.906, 2.929], "ωB97M-V_bond_orders": [0.04, 0.04, 0.04, 0.04, 0.04, 0.03, 0.04, 0.04]}], "ωB97M-V_charges_e": {"Ba": 1.82, "C₂H₄NO₂": -0.73, "H₂O, on average": -0.01}, "most_positive_proton": {"on": "O", "ωB97M-V_charge_e": 0.422, "B3LYP-D4_bond_length_Å": 0.97}, "ωB97M-V_levels_eV": {"highest filled": -9.744, "lowest empty": 0.272}, "ωB97M-V_dipole_D": 16.18, "ωB97M-V_SMD_solvation_energy_kJ_per_mol": -352.5, "B3LYP-D4_zero_point_energy_kJ_per_mol": 672.7, "symmetry_number": 1, "searched": {"relaxations by the learned potential": 176, "constitutions ranked by DFT": 32, "forms that DFT began to relax": 9}, "other_forms": [{"form": "[Ba(C₂H₄NO₂)(H₂O)₇]⁺", "spin": "singlet", "shape": "dodecahedral", "donors": {"carboxyl O of C₂H₄NO₂": 1, "H₂O": 7}, "free_energy_above_it_with_no_outer_waters_kJ_per_mol": {"ωB97M-V": 0.1, "PBE0-D3(BJ)": -2.7, "r²SCAN-D4": 4.0, "LC-ωPBE-D3(BJ)": -6.4}}, {"form": "[Ba(C₂H₄NO₂)(H₂O)₆]⁺", "spin": "singlet", "shape": "capped trigonal prismatic", "donors": {"carboxyl O of C₂H₄NO₂": 1, "H₂O": 6}, "free_energy_above_it_with_no_outer_waters_kJ_per_mol": {"ωB97M-V": -6.0, "PBE0-D3(BJ)": -10.6, "r²SCAN-D4": -1.8, "LC-ωPBE-D3(BJ)": -14.4}}], "B3LYP-D4_harmonic_wavenumbers_cm⁻¹": "22 31 39 43 49 52 55 57 65 69 71 78 90 94 98 110 113 115 119 122 123 128 130 134 136 147 154 156 167 176 182 189 200 200 209 219 234 240 261 279 297 298 304 322 325 358 361 416 462 510 519 602 630 667 688 820 888 910 1016 1045 1092 1164 1294 1360 1417 1470 1557 1572 1573 1574 1578 1578 1584 1597 1602 1622 2820 3012 3103 3306 3490 3514 3564 3668 3769 3770 3770 3772 3818 3821 3822 3824 3848 3848 3850 3851", "B3LYP-D4_atoms_Å": "Ba 0.000 0.000 0.000; N -3.632 -1.156 -2.623; C -4.077 -1.649 -1.319; C -3.392 -0.936 -0.155; O -2.767 0.135 -0.378; O -3.476 -1.486 0.985; H -4.059 -1.711 -3.367; H -3.946 -0.193 -2.766; H -5.168 -1.552 -1.162; H -3.842 -2.722 -1.240; O -0.837 -2.711 0.504; O 1.985 -1.772 -0.964; O 1.664 -0.483 2.229; O -0.460 2.596 1.000; O -1.564 -0.170 2.443; O -0.150 1.564 -2.442; O -0.922 -1.042 -2.577; O 2.412 1.458 -0.323; H -0.348 -3.230 1.160; H -1.747 -2.657 0.852; H 2.789 -1.461 -1.408; H 1.769 -2.610 -1.401; H 2.529 -0.919 2.177; H 1.300 -0.755 3.085; H -0.983 2.760 1.799; H 0.171 3.331 0.957; H -2.338 -0.653 2.051; H -1.242 -0.743 3.155; H -0.395 0.711 -2.866; H 0.630 1.880 -2.921; H -1.931 -1.129 -2.660; H -0.541 -1.765 -3.096; H 2.757 1.725 -1.189; H 3.201 1.284 0.214", "forms_compared_with_outer_waters": {"about": "Each is from its own search, and as DFT left it. Their free energies are by ωB97M-V and the learned potential's vibrations, and are unsure by about 10 kJ/mol. ", "forms": [{"form": "[Ba(C₂H₄NO₂)(H₂O)₈]⁺", "spin": "singlet", "shape": "capped square antiprismatic", "donors": {"carboxyl O of C₂H₄NO₂": 1, "H₂O": 8}, "free_energy_kJ_per_mol": 0}, {"form": "[Ba(C₂H₄NO₂)(H₂O)₆]⁺", "spin": "singlet", "shape": "capped trigonal prismatic", "donors": {"carboxyl O of C₂H₄NO₂": 1, "H₂O": 6}, "free_energy_kJ_per_mol": 38}]}, "its_clusters_with_outer_waters": [{"hydrogen_bonds_given_to_the_outer_waters": 13, "hydrogen_bonds_taken_from_them": 8, "ωB97M-V_charge_on_them_e": 0.18, "B3LYP-D4_bonds_to_the_centre_Å": {"carboxyl O of C₂H₄NO₂": [2.79], "H₂O": [2.867, 2.871, 2.902, 2.91, 2.938, 2.948, 2.951, 2.953]}, "ωB97M-V_chemical_potential_less_that_with_no_outer_waters_kJ_per_mol": 1.8}], "the_first_cluster's_B3LYP-D4_atoms_Å": "Ba 0.000 0.000 0.000; N -3.863 -1.479 -1.866; C -4.166 -1.741 -0.459; C -3.399 -0.828 0.492; O -2.784 0.168 0.032; O -3.410 -1.143 1.725; H -4.375 -2.138 -2.455; H -4.184 -0.546 -2.131; H -5.239 -1.633 -0.210; H -3.893 -2.779 -0.218; O -0.839 -2.599 1.118; O 1.762 -2.069 -1.040; O 2.036 -0.341 2.040; O 0.450 2.680 1.116; O -1.196 0.140 2.691; O -0.585 1.698 -2.240; O -1.144 -1.527 -2.140; O 2.404 1.360 -1.044; H -0.175 -2.986 1.738; H -1.618 -2.401 1.666; H 2.240 -1.651 -1.793; H 1.255 -2.818 -1.430; H 2.576 -1.131 1.810; H 1.607 -0.573 2.894; H -0.064 2.788 1.954; H 1.393 2.638 1.384; H -2.059 -0.305 2.502; H -0.698 -0.439 3.308; H -0.355 1.141 -3.018; H 0.039 2.453 -2.300; H -2.154 -1.547 -2.099; H -0.839 -2.456 -2.199; H 2.136 2.208 -1.468; H 2.915 1.623 -0.250; O 0.214 -0.228 -4.131; H 1.145 -0.319 -3.840; H -0.300 -0.792 -3.503; O -1.610 -4.865 -0.231; H -1.379 -4.065 0.304; H -1.381 -5.620 0.332; O 0.131 -4.026 -2.109; H -0.467 -4.506 -1.481; H 0.288 -4.619 -2.858; O -1.177 2.751 3.316; H -0.750 2.886 4.175; H -1.254 1.766 3.211; O -4.073 -3.650 2.582; H -3.868 -2.736 2.263; H -3.991 -3.597 3.545; O 2.820 -0.457 -2.996; H 3.697 -0.490 -3.406; H 2.850 0.271 -2.325; O 3.126 -2.713 1.167; H 2.725 -2.558 0.269; H 4.036 -3.011 1.025; O 0.586 -1.360 4.188; H 0.802 -1.359 5.132; H 0.764 -2.272 3.858; O 1.113 -3.617 2.751; H 1.127 -4.560 2.974; H 1.930 -3.438 2.221; O 3.149 2.059 1.559; H 3.882 2.373 2.108; H 2.890 1.168 1.905; O 0.323 5.070 -0.194; H 0.344 4.241 0.352; H 0.885 5.701 0.279; O 1.406 3.649 -2.215; H 1.081 4.313 -1.554; H 1.739 4.148 -2.975"}], "run_times": ["a search by a learned potential (OrbMol-v2, with a cheap continuum), with single points and forces by B3LYP-D4 in C-PCM water in PySCF, 2 runs (31 to 37 atoms): 397 to 2,392 s each on 8 vCPUs (AMD EPYC, Intel Xeon).", "relaxation of the likeliest forms by B3LYP-D4 in C-PCM water, in PySCF (31 atoms): 2,583 s on 8 vCPUs (AMD EPYC).", "a search by a learned potential (OrbMol-v2, with a cheap continuum), with single points by B3LYP-D4 in C-PCM water in PySCF, 2 runs (3 to 9 atoms): 18 to 51 s each on 8 vCPUs (AMD EPYC).", "relaxation of the likeliest forms by B3LYP-D4 in C-PCM water, in PySCF, 2 runs (3 to 9 atoms): 17 to 30 s each on 4 vCPUs (AMD EPYC).", "vibrations by B3LYP-D4 in C-PCM water, in PySCF, 2 runs (3 to 9 atoms): 5 to 64 s each on 4 vCPUs (AMD EPYC, Intel Xeon).", "def2-TZVPD single points in PySCF, in four functionals in SMD water, and in ωB97M-V also in C-PCM and a vacuum, 7 runs (3 to 31 atoms): 11 to 1,467 s each on 4 vCPUs (AMD EPYC, Intel Xeon).", "vibrations by B3LYP-D4 in C-PCM water, in PySCF, 5 runs (22 to 31 atoms): 326 to 1,702 s each on 16 vCPUs (AMD EPYC).", "a search of outer waters by a learned potential (OrbMol-v2, with a cheap continuum), 9 runs (45 to 70 atoms): 724 to 1,365 s each on 32 vCPUs (AMD EPYC, Intel Xeon).", "relaxation with outer waters by B3LYP-D4 in C-PCM water, in PySCF, 7 runs (45 to 64 atoms): 525 to 1,693 s each on 16 vCPUs (AMD EPYC, Intel Xeon).", "def2-TZVPD single points in PySCF, in three functionals in SMD water, 6 runs (61 to 70 atoms): 760 to 1,557 s each on 32 vCPUs (AMD EPYC, Intel Xeon).", "vibrations with outer waters by B3LYP-D4 in C-PCM water, in PySCF, 14 runs (45 to 70 atoms): 1,414 to 7,762 s each on 32 vCPUs (AMD EPYC, Intel Xeon).", "def2-TZVPD single points in PySCF, in three functionals in SMD water, 3 runs (45 atoms): 602 to 894 s each on 16 vCPUs (AMD EPYC).", "relaxation of the likeliest forms by B3LYP-D4 in C-PCM water, in PySCF (37 atoms): 2,242 s on 16 vCPUs (AMD EPYC).", "def2-TZVPD single points in PySCF, in four functionals in SMD water, and in ωB97M-V also in C-PCM and a vacuum, 3 runs (31 to 34 atoms): 769 to 1,335 s each on 8 vCPUs (AMD EPYC).", "vibrations by B3LYP-D4 in C-PCM water, in PySCF (34 atoms): 1,221 s on 32 vCPUs (AMD EPYC).", "relaxation with outer waters by B3LYP-D4 in C-PCM water, in PySCF, 2 runs (64 to 70 atoms): 1,048 to 1,373 s each on 32 vCPUs (AMD EPYC)."]}